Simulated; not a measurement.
{"formula": "CsSrCo2Br8", "space_group": "P-1", "property": "refractive index and optical absorption", "method": {"name": "r²SCAN+U+rVV10 by independent particles, moved to HSE06's gap, without excitons, local fields, phonons or spin–orbit coupling", "program": "dft", "known_error": "We have no test on magnets, and in our tests on 54 other crystals with direct gaps over 1.2 eV, it missed the refractive index measured below the gap by 3% on average."}, "notes": ["HSE06 can hold up moments and open a false gap in a compound that is really a metal, as many with one d electron or a mixed valence are.", "The onsets share the error of HSE06's gap. In our tests on 44 magnetic insulators of 3d metals, HSE06 missed the measured gap, mostly an edge of absorption, by 0.7 eV on average, and was usually too wide.", "The remaining notes are on the crystal's structure and ground state.", "A non-collinear magnetic order, of which none was calculated, may be lower.", "In our tests on five chlorides and bromides, the gap in r²SCAN with a U was up to 1.5 eV too narrow.", "r²SCAN+U+rVV10 can choose the wrong magnetic order, or give one to a crystal that really has none.", "With a U, an order of the d orbitals can distort a crystal far more than it really does."], "caution": "Some of these results are doubtful; see the notes after them.", "values": {"refractive_index_at_long_wavelengths": 2.03, "electronic_permittivity": 4.12, "refractive_index_at_589_nm": 1.76, "refractive_index_at_589_nm_by_polarisation": {"at 36° from c": 1.53, "at 49° from a": 1.78, "at 15° from b": 1.97}, "birefringence_at_long_wavelengths": 0.339, "birefringence_at_589_nm": 0.447, "abbe_number": null, "onset_of_direct_absorption_at_1_per_μm_eV": 1.02, "onset_above_band_gap_eV": 0.0, "onset_of_direct_absorption_at_10_per_μm_eV": 3.82, "direct_absorption_at_589_nm_per_μm": 7.5, "efficiency_of_an_ideal_solar_cell_0.5_μm_thick_by_direct_absorption_percent": 30.5}, "structure": {"cell": {"a": 6.855, "b": 6.945, "c": 10.384, "alpha": 107.76, "beta": 90.55, "gamma": 119.02}, "sites": [["Cs", "1a", 0, 0, 0], ["Sr", "1f", 0.5, 0, 0.5], ["Co", "2i", 0.2687, 0.4938, 0.752], ["Br", "2i", 0.0765, 0.8789, 0.3159], ["Br", "2i", 0.2217, 0.7834, 0.6984], ["Br", "2i", 0.3669, 0.6236, 0.0002], ["Br", "2i", 0.4101, 0.5154, 0.3296]], "relaxed_in": "r²SCAN+U+rVV10 (U = 2.3 eV on Co)", "starting_structure": "a calculated one from the Alexandria database"}, "ground_state": {"method": "r²SCAN+U+rVV10", "program": "dft", "energy_above_hull_meV_per_atom": 96, "magnetic_order": "antiferromagnetic"}, "notes_on_the_results": {"notes": ["Every transition is moved up by 0.63 eV, which makes the least direct gap 1.02 eV, as in HSE06. That is also its band gap, to within 0.02 eV.", "The transition across r²SCAN+U+rVV10's least direct gap is weak: its Kane energy 2|p|²/m is 0.03 eV, as a mean over polarisations. No transition at that point up to 3.0 eV higher has a mean Kane energy of 1 eV.", "The polarisations' onsets lie close together: their spread, from where one reaches 1 per μm to where all do, is 0.04 eV.", "Up to 8 eV, the mean ε₂, smoothed by 0.1 eV, has peaks of 2.4 at 1.3 eV, 0.99 at 2.1 eV, 0.80 at 2.7 eV and 1.6 at 3.9 eV.", "Light of 589 nm lies above the direct gap, so the index there is the real part of a complex one, which we haven't tested and which can change fast with the wavelength. The mean index rises by 0.0156 from 656 to 486 nm, for an Abbe number of 48.3, which doesn't count, since the crystal absorbs at or near those wavelengths.", "Sunlight (AM1.5G) offers 47.4 mA/cm² above the band gap of 1.01 eV, of which a film 500 nm thick on a mirror, with no reflection at its front, absorbs 45.8. With only the radiative loss of a perfect absorber with that gap, a film's efficiency would be 30.5%. That is as uncertain as the absorption near the edge.", "The shift exceeds the gap that it corrects, so the strength of the absorption near the edge is uncertain. Where that absorption is strong, the index is uncertain too, even at long wavelengths. In a magnet one shift for all transitions is crude, and those within an ion's own shell, which colour many such crystals, are missing.", "The remaining notes are on the crystal's structure and ground state.", "The crystal's relaxation began in space group R-3 with 12 atoms in the primitive cell, and didn't keep that symmetry."]}, "run_times": {"this_property": ["HSE06 single point with band energies (24 atoms, 12 k-points, bands at 8 k-points, spin-polarised): 1.8 min on 32 vCPUs (Intel Xeon).", "r²SCAN+U+rVV10 single point with independent-particle optics (24 atoms, 54 k-points, 277 bands, k·p interpolation between the k-points, spin-polarised): 3.0 min on 16 vCPUs (Intel Xeon).", "r²SCAN+U+rVV10 single point with independent-particle optics (24 atoms, 54 k-points, 1 k-point for the optics, 62 empty bands, spin-polarised): 2.5 min on 16 vCPUs (Intel Xeon).", "Together these used 2.4 vCPU-hours."]}}